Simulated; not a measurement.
{"formula": "CdAs2", "space_group": "Pna2_1", "property": "spin–orbit splittings at the band edges", "method": {"name": "r²SCAN with spin–orbit coupling", "program": "dft", "known_error": "In our tests on 11 semiconductors with no atom heavier than tellurium, r²SCAN's split-off energies were typically 5% under the measured ones (in Carrier and Wei, arXiv:cond-mat/0403409), while its gaps are usually too narrow, and its spin splittings have had only one test against measurement (Sakano et al., arXiv:1205.3005)."}, "notes": ["The bands, and so the gap, were made self-consistent with spin–orbit coupling, with no atom moved.", "Coordinates of k are in the reciprocal axes of the conventional cell.", "The remaining notes are on the crystal's structure and ground state.", "The gap in r²SCAN+rVV10 is typically 20 to 30% too narrow, by our tests."], "caution": "The crystal's structure or ground state is in some doubt; see the notes after the results.", "structure": {"cell": {"a": 10.315, "b": 5.673, "c": 5.546}, "sites": [["Cd", "4a", 0.1514, 0.1091, 0], ["As", "4a", 0.0061, 0.7428, 0.1541], ["As", "4a", 0.1292, 0.434, 0.3407]], "relaxed_in": "r²SCAN+rVV10", "starting_structure": "a calculated one from the Alexandria database"}, "values": {"r²SCAN_gap_without_the_coupling_eV": 1.26, "r²SCAN_gap_with_the_coupling_eV": 1.26, "valence_top_at": "near k = (0, 0, 0.21)", "conduction_bottom_at": "zone-boundary point k = (0.5, 0.5, 0.5)", "valence_spin_splitting_meV": 0, "conduction_spin_splitting_meV": 0}, "measured": ["Measured on CdAs2 (I4122): band gap 1.0 eV (approximate value, crystalline).", "Measured on CdAs2 (I4122): band gap 1.0 eV (298 K)."], "ground_state": {"method": "r²SCAN+rVV10", "program": "dft", "energy_above_hull_meV_per_atom": 24, "magnetic_order": "none"}, "notes_on_the_results": {"notes": ["Without the coupling, neither edge is a threefold level that lies clear of the other bands, so no split-off energy is given.", "Spins at the valence edge: the band's two branches lie within 1 meV of each other. The edge is a valley away from the k-points at which time reversal makes them meet, so it has no linear coefficient.", "Spins at the conduction edge: the band's two branches lie within 1 meV of each other. At the zone-boundary point k = (0.5, 0.5, 0.5) the level is fourfold, or nearly, so no one linear coefficient describes it. In the directions that were tried, a step of 0.004 Å⁻¹ parts the two levels nearest the gap as an α of up to 0.08 eV Å would, which doesn't count.", "The remaining notes are on the crystal's structure and ground state.", "The crystal lies 24 meV per atom above another structure of this formula, one from the Materials Project in space group I4_122."]}, "run_times": {"this_property": ["r²SCAN single point, 2 runs (12 atoms): 13 s (36 k-points) and 30 s (120 k-points) on 4 vCPUs (AMD EPYC).", "r²SCAN single point with band energies (12 atoms, 36 k-points, bands at 74 k-points): 17 s on 16 vCPUs (AMD EPYC).", "r²SCAN single point with band energies, 3 runs (12 atoms, 36 k-points): from 16 s (bands at 4 k-points) to 37 s (bands at 43 k-points) on 4 vCPUs (AMD EPYC), summing to 75 s.", "r²SCAN+SOC single point with band energies (12 atoms, 36 k-points, with a search for the band edges over many further k-points): 80 s on 16 vCPUs (AMD EPYC).", "Together these used 34 vCPU-minutes."]}}